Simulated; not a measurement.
{"formula": "CsPt(SO4)2", "space_group": "P-1", "property": "electric field gradients and quadrupole couplings", "method": {"name": "r²SCAN", "program": "dft", "known_error": "In our tests on 74 crystals, none a known magnet or with a U, 83 quadrupole couplings lay typically 10% from the measured ones, but small ones can be far off, and in four salts with nearly degenerate d orbitals Fe's Mössbauer splittings were mostly 1.6 to 3 times too large."}, "notes": ["The gradients are for atoms at rest. Vzz is the tensor's principal value of largest size. A coupling is the size of eQVzz/h, for the isotope's tabulated quadrupole moment Q (Stone, IAEA, INDC(NDS)-0833, 2021). A site's number counts its element's sites in the structure's order.", "Spin–orbit coupling is left out, which can move the gradients at and beside Pt. In our tests it moved some heavy elements' by next to nothing, and Bi's in Bi₂Se₃ by over half.", "The gradients are those of the magnetic state, whose order, uneven filling of the orbitals or slight distortion can give a site a gradient or an asymmetry that the structure's symmetry forbids. Where it makes a site's atoms differ, the largest is given. An NQR line leaves out the hyperfine field of that order, which would split it.", "The remaining notes are on the crystal's structure and ground state.", "With spin–orbit coupling a gap in r²SCAN is usually too narrow, so it needn't be nearer the real one than the gap without.", "The magnetic orders were compared without spin–orbit coupling, which is strong on Pt, and can change which is lowest.", "r²SCAN can choose the wrong magnetic order, or give one to a crystal that really has none."], "caution": "Some of these results are doubtful; see the notes after them.", "structure": {"cell": {"a": 4.226, "b": 5.225, "c": 9.146, "alpha": 78.33, "beta": 89.81, "gamma": 76.07}, "sites": [["Cs", "1a", 0, 0, 0], ["Pt", "1g", 0, 0.5, 0.5], ["S", "2i", 0.461, 0.6189, 0.7276], ["O", "2i", 0.2121, 0.7255, 0.5934], ["O", "2i", 0.2454, 0.5805, 0.3218], ["O", "2i", 0.3317, 0.4602, 0.85], ["O", "2i", 0.4439, 0.1499, 0.2423]], "relaxed_in": "r²SCAN", "starting_structure": "a calculated one from the Open Quantum Materials Database"}, "values": {"sites": {"Cs": {"Vzz_1e21_V_per_m2": 3.17, "asymmetry": 0.98, "isotope": "133Cs", "quadrupole_coupling_size_MHz": 0.263, "highest_NQR_line_MHz": 0.05}, "Pt": {"Vzz_1e21_V_per_m2": null}, "S": {"Vzz_1e21_V_per_m2": -5.07, "asymmetry": 0.92, "isotope": "33S", "quadrupole_coupling_size_MHz": 8.51, "highest_NQR_line_MHz": 4.82}, "O1": {"Vzz_1e21_V_per_m2": 13.9, "asymmetry": 0.36, "Vzz_axis": "at 16° to its shortest bond (to S)", "isotope": "17O", "quadrupole_coupling_size_MHz": 8.59, "highest_NQR_line_MHz": 2.51}, "O2": {"Vzz_1e21_V_per_m2": 13.9, "asymmetry": 0.4, "Vzz_axis": "at 16° to its shortest bond (to S)", "isotope": "17O", "quadrupole_coupling_size_MHz": 8.61, "highest_NQR_line_MHz": 2.51}, "O3": {"Vzz_1e21_V_per_m2": 12.3, "asymmetry": 0.14, "Vzz_axis": "towards a neighbouring S", "isotope": "17O", "quadrupole_coupling_size_MHz": 7.58, "highest_NQR_line_MHz": 2.27}, "O4": {"Vzz_1e21_V_per_m2": 12.0, "asymmetry": 0.13, "Vzz_axis": "towards a neighbouring S", "isotope": "17O", "quadrupole_coupling_size_MHz": 7.44, "highest_NQR_line_MHz": 2.22}}}, "ground_state": {"method": "r²SCAN", "program": "dft", "energy_above_hull_meV_per_atom": 4, "magnetic_order": "antiferromagnetic"}, "notes_on_the_results": {"notes": ["In 10²¹ V/m², Vzz comes out as −36.0 (asymmetry 0.10) at Pt. That isn't given as a value, since it's what is left of large parts that cancel, on which our codes have disagreed.", "By Löwdin's projections, O1's p orbital along the axis of Vzz holds 1.42 electrons, and the two across it 1.74 each on average; O2's p orbital along the axis of Vzz holds 1.42 electrons, and the two across it 1.74 each on average; O3's p orbital along the axis of Vzz holds 1.44 electrons, and the two across it 1.74 each on average. These counts move charge from anions to cations, so they compare only between sites with like neighbours, and to about 0.03 electron. In our tests such counts followed large changes of a gradient, but not always those of about 10%.", "Where the asymmetry is near 1, Vzz's sign and axis say little.", "The remaining notes are on the crystal's structure and ground state.", "Without a U, the gap in r²SCAN of a compound with moments on an open d shell can be several times too narrow."]}, "run_times": {"this_property": ["r²SCAN single point with electric field gradients (24 atoms, 120 k-points, spin-polarised): 23 s on 16 vCPUs (AMD EPYC).", "r²SCAN single point (24 atoms, 120 k-points, spin-polarised): 34 s on 16 vCPUs (AMD EPYC).", "Together these used 15 vCPU-minutes."]}}